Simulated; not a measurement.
{"formula": "Ba2CuAmO6", "space_group": "I4/mmm", "property": "refractive index and optical absorption", "method": {"name": "r²SCAN by independent particles, moved to HSE06's gap, without excitons, local fields, phonons or spin–orbit coupling", "program": "dft", "known_error": "We have no test on magnets, and in our tests on 54 other crystals with direct gaps over 1.2 eV, it missed the refractive index measured below the gap by 3% on average."}, "notes": ["Spin–orbit coupling, which is left out, splits a partly filled f shell, and may change the gap and this spectrum markedly.", "HSE06 can hold up moments and open a false gap in a compound of more than divalent copper that is really a metal.", "The onsets share the error of HSE06's gap. We have no test on such magnets, and in our tests on four magnetic dioxides of actinides HSE06 missed the measured gap by 0.3 eV on average.", "The remaining notes are on the crystal's structure and ground state.", "Nearly all the compounds of Am from which the hull is built are copies of like elements' compounds, so a missing competing phase is likelier than usual.", "A partly filled 5f shell has several states in r²SCAN, and a calculation can end in one that is up to 0.1 eV per atom above the lowest, with another gap and another ranking of the magnetic orders. In our tests against measurement, r²SCAN bound trivalent americium too weakly, by about 0.8 eV for each Am atom, and tetravalent by 0.4. So it can make americium divalent where it really isn't.", "The ground state's moments on americium are the spins alone, without the orbital moments that spin–orbit coupling brings. In trivalent americium, the usual kind, the orbital moment cancels the spin, so americium may really have no moment.", "r²SCAN puts the filled 5f levels of americium too high and the empty ones too low, so the real gap may be much wider than r²SCAN's, as it was by 1.5 to 2 eV in our tests of three dioxides.", "r²SCAN can choose the wrong magnetic order, or give one to a crystal that really has none."], "caution": "Some of these results are doubtful; see the notes after them.", "values": {"refractive_index_at_long_wavelengths": 2.6, "electronic_permittivity": 6.76, "refractive_index_at_589_nm": 2.74, "refractive_index_at_589_nm_by_polarisation": {"across c": 2.78, "along c": 2.7}, "birefringence_at_long_wavelengths": 0.365, "birefringence_at_589_nm": 0.891, "abbe_number": null, "onset_of_direct_absorption_at_1_per_μm_eV": 1.97, "onset_above_band_gap_eV": 0.04, "onset_of_direct_absorption_at_10_per_μm_eV": 2.02, "direct_absorption_at_589_nm_per_μm": 9.7, "efficiency_of_an_ideal_solar_cell_0.5_μm_thick_by_direct_absorption_percent": 21.8}, "structure": {"cell": {"a": 5.748, "c": 8.74}, "sites": [["Ba", "4d", 0, 0.5, 0.25], ["Cu", "2a", 0, 0, 0], ["Am", "2b", 0, 0, 0.5], ["O", "4e", 0, 0, 0.2726], ["O", "8h", 0.239, 0.239, 0]], "relaxed_in": "r²SCAN", "starting_structure": "a guess, made by putting other elements into another crystal's structure, with its cell estimated from like compounds, by learned potentials and a fit to DFT's volumes"}, "ground_state": {"method": "r²SCAN", "program": "dft", "energy_above_hull_meV_per_atom": 9, "magnetic_order": "antiferromagnetic", "kind_of_order_is_decided_in_this_method": false}, "notes_on_the_results": {"notes": ["Every transition is moved up by 1.40 eV, which makes the least direct gap 1.97 eV, as in HSE06. The band gap in HSE06 is 1.93 eV, and without phonons nothing is absorbed between the two.", "The transition across r²SCAN's least direct gap is weak: its Kane energy 2|p|²/m is 0.02 eV, as a mean over polarisations (0.04 across c and 0.00 along c). The first transition at that point whose mean Kane energy is 1 eV or more lies 0.70 eV higher. But absorption is strong just above that gap, so the transition across the least direct gap doesn't describe the edge.", "Some polarisation reaches 1 per μm at 1.97 eV, and at 2.31 eV all of them do, a spread of 0.34 eV. By axis, it is first reached at 1.97 eV across c and 2.31 eV along c.", "Up to 9 eV, the mean ε₂, smoothed by 0.1 eV, has peaks of 1.7 at 2.1 eV, 9.0 at 2.8 eV, 11 at 3.7 eV and 4.5 at 5.2 eV.", "Light of 589 nm lies above the direct gap, so the index there is the real part of a complex one, which we haven't tested and which can change fast with the wavelength. The mean index rises by 0.4579 from 656 to 486 nm, for an Abbe number of 3.7, which doesn't count, since the crystal absorbs at or near those wavelengths.", "Sunlight (AM1.5G) offers 16.2 mA/cm² above the band gap of 1.93 eV, of which a film 500 nm thick on a mirror, with no reflection at its front, absorbs 14.5. With only the radiative loss of a perfect absorber with that gap, a film's efficiency would be 21.8%. That is as uncertain as the absorption near the edge.", "The shift exceeds the gap that it corrects, so the strength of the absorption near the edge is uncertain. Where that absorption is strong, the index is uncertain too, even at long wavelengths. In a magnet one shift for all transitions is crude, and those within an ion's own shell, which colour many such crystals, are missing. Its magnetic order, with its orbitals, has less symmetry than the given structure, and so adds to any difference between polarisations. Domains, or warmth, would average that part out. With Am, spin–orbit coupling could lower the edge by anything from almost nothing to about 1.2 eV, and no value from this spectrum is corrected for that. If p, d or f levels of Am form a band edge, spin–orbit coupling mixes them, which can brighten a weak or forbidden transition, though not one that parity forbids, and can shrink the spread between polarisations. r²SCAN misplaces the f levels of Am, so the transitions from or to them are unreliable.", "The order of its spins splits polarisations that the given structure makes alike, so the spread of the onsets is unsure, and the birefringence may owe something to that order.", "The remaining notes are on the crystal's structure and ground state.", "The crystal's relaxation began in space group I4/m with 10 atoms in the primitive cell, and ended within 0.03 Å of the higher symmetry of space group I4/mmm.", "The magnetic order is undecided, since a last start reached a state below the one that is given, and no other orders were tried there.", "Relaxed from the opposed order's symmetrised structure, with the net moment held at 6 μB in the primitive cell, the crystal reaches a state with parallel spins that lies 13.7 meV per Cu or Am atom below the state that is given, with a gap of about 0.2 eV.", "A distortion to a lower symmetry strains the crystal by up to 0.6% and shifts atoms by up to 0.02 Å, which is averaged out in the structure that is given."]}, "run_times": {"this_property": ["HSE06 single point with band energies, 2 runs (20 atoms, 24 k-points, bands at 7 k-points, spin-polarised): 8.3 to 8.8 min each on 16 vCPUs (Intel Xeon).", "PBEsol+U single point, 2 runs (20 atoms, 8 k-points, spin-polarised): 26 to 29 s each on 4 vCPUs (Intel Xeon).", "PBEsol+U search for the lowest filling of the orbitals (20 atoms, 8 k-points, spin-polarised, light settings): 2.8 min on 4 vCPUs (Intel Xeon).", "r²SCAN single point with independent-particle optics, 2 runs (20 atoms, 150 k-points, spin-polarised): 55 s (1 k-point for the optics, 71 empty bands) and 19 min (106 empty bands, k·p interpolation between the k-points) on 16 vCPUs (AMD EPYC).", "Together these used 10 vCPU-hours."]}}